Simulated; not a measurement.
{"formula": "Ba3Fe2TeO9", "space_group": "P6_3mc", "property": "dielectric response", "method": {"name": "r²SCAN+U (U = 2.5 eV on Fe) finite displacements for the vibrations and the Born charges, by forces and Berry phases, and HSE06 perturbation theory for the electronic permittivity, at 0 K, in its magnetic order", "program": "dft", "known_error": "In our tests of this method on magnetic insulators in which HSE06 gave a value, most of them with a U, the electronic permittivity was typically 5% from the measured one (12 crystals, whose mean errors reached 10%), and the static one typically 7% (15, many measured at room temperature, whose mean errors reached 21%)."}, "notes": ["Perturbation theory here doesn't take r²SCAN with spin, so the electronic permittivity is HSE06's, on the same structure.", "The indices and the reflectance, at normal incidence, hold well below the gap and above the vibrations, and the polarisability is by Clausius and Mossotti's relation. A single permittivity is a mean over directions, and the single index and the reflectance follow from the mean electronic permittivity. The principal indices are listed lowest first, and the birefringence is their spread.", "Tensors have x along a and y in the plane of a and b, and a Born tensor is that of the atom at its site's listed position, with a row for each direction of the field. An element's sites are numbered in the structure's order.", "The listed frequencies are harmonic, at Γ and transverse, with each degenerate set given once. Stability away from Γ wasn't calculated.", "The static permittivity is for a cell that keeps its shape, so it leaves out any part from a piezoelectric strain.", "The values leave out spin–orbit coupling.", "The remaining notes are on the crystal's structure and ground state.", "In our tests on oxides, the gap in r²SCAN with a U missed measured ones by 0.5 eV on average, and was about as often too wide as too narrow.", "r²SCAN+U can choose the wrong magnetic order, or give one to a crystal that really has none."], "structure": {"cell": {"a": 5.783, "c": 14.256}, "sites": [["Ba", "2a", 0, 0, 0], ["Ba", "2b", "1/3", "2/3", 0.1522], ["Ba", "2b", "1/3", "2/3", 0.8367], ["Fe", "2a", 0, 0, 0.2383], ["Fe", "2b", "1/3", "2/3", 0.6057], ["Te", "2b", "1/3", "2/3", 0.4072], ["O", "6c", 0.1647, 0.8353, 0.668], ["O", "6c", 0.173, 0.827, 0.3327], ["O", "6c", 0.4844, 0.5156, 0.4927]], "relaxed_in": "r²SCAN+U (U = 2.5 eV on Fe)", "starting_structure": "a calculated one from the Materials Project"}, "values": {"static_permittivity": 22.1, "electronic_permittivity": 4.38, "ionic_permittivity": 17.7, "refractive_index": 2.09, "principal_refractive_indices": [2.062, 2.11, 2.11], "birefringence": 0.048, "reflectance_below_the_gap": 0.125, "electronic_polarisability_Å3_per_formula_unit": 26.1, "static_permittivity_tensor": [[22.5, 0, 0], [0, 22.5, 0], [0, 0, 21.3]], "electronic_permittivity_tensor": [[4.45, 0, 0], [0, 4.45, 0], [0, 0, 4.25]], "born_charges_e": [{"site": "Ba1", "mean": 2.75, "tensor": [[2.79, 0, 0], [0, 2.79, 0], [0, 0, 2.65]]}, {"site": "Ba2", "mean": 2.85, "tensor": [[2.91, 0, 0], [0, 2.91, 0], [0, 0, 2.73]]}, {"site": "Ba3", "mean": 2.8, "tensor": [[2.86, 0, 0], [0, 2.86, 0], [0, 0, 2.68]]}, {"site": "Fe1", "mean": 4.21, "tensor": [[4.5, 0, 0], [0, 4.5, 0], [0, 0, 3.65]]}, {"site": "Fe2", "mean": 3.57, "tensor": [[3.52, 0, 0], [0, 3.52, 0], [0, 0, 3.67]]}, {"site": "Te", "mean": 4.98, "tensor": [[4.66, 0, 0], [0, 4.66, 0], [0, 0, 5.62]]}, {"site": "O1", "mean": -2.48, "tensor": [[-3.12, 0.75, 0.77], [0.75, -2.26, -0.45], [0.47, -0.27, -2.07]]}, {"site": "O2", "mean": -2.36, "tensor": [[-2.65, 0.49, -0.69], [0.49, -2.09, 0.4], [-0.7, 0.4, -2.33]]}, {"site": "O3", "mean": -2.21, "tensor": [[-2.12, 0.17, -0.01], [0.17, -1.93, 0.01], [-0.09, 0.05, -2.6]]}], "infrared_active_frequencies_cm-1": [73, 90, 103, 110, 117, 119, 139, 152, 224, 231, 277, 296, 296, 319, 327, 377, 402, 409, 456, 539, 566, 597, 636, 681, 742], "permittivity_that_each_adds": [2.07, 0.57, 0.11, 0.3, 2.16, 0.75, 4.15, 0.58, 1.05, 1.07, 1.11, 1.02, 0.17, 0.43, 0.34, 0.42, 0.0, 0.21, 0.15, 0.24, 0.15, 0.52, 0.18, 0.0, 0.0], "other_optical_frequencies_cm-1": [53, 56, 85, 99, 114, 116, 122, 132, 138, 154, 154, 160, 176, 194, 204, 225, 263, 267, 270, 298, 328, 332, 373, 384, 408, 420, 501, 544, 560, 598, 680, 705, 739], "highest_polar_longitudinal_frequency_cm-1": 742}, "ground_state": {"method": "r²SCAN+U", "program": "dft", "energy_above_hull_meV_per_atom": 0, "magnetic_order": "antiferromagnetic"}, "notes_on_the_results": {"notes": ["Of the 17.7 that the ions add to the mean permittivity, 4.15 comes from the vibration at 139 cm⁻¹ (kinetic energy 53% Ba, 23% O and 19% Te), 2.16 from that at 117 cm⁻¹ (55% Ba, 21% Te and 19% O) and 2.07 from that at 73 cm⁻¹ (44% Ba, 31% O, 12% Te and 12% Fe). The polar vibrations' mean frequency, weighted by what each adds and taken over inverse squares, is 131 cm⁻¹.", "The lowest optical vibration's kinetic energy is 59% Ba, 17% O, 13% Te and 11% Fe, and the highest one's 94% O.", "For comparison, the crystal was relaxed again and calculated wholly in PBEsol, with a U of 3.5 eV on Fe. Its volume there is 1.6% smaller. Its gap on the k-mesh is then 2.25 eV. That gives a mean electronic permittivity of 5.41 and a static one of 26.6, with the lowest vibration at 50 cm⁻¹. That relaxation, and any run in PBEsol with phonons or Berry phases, count in this record's times, but not in its values."]}, "run_times": {"this_property": ["r²SCAN+U finite-difference Γ-point phonons with their ground state (30 atoms, 50 k-points, spin-polarised): 12 min on 16 vCPUs (AMD EPYC).", "r²SCAN+U single point with Berry-phase polarisation, 25 runs (30 atoms, 50 k-points, spin-polarised): 15 to 33 s each on 16 vCPUs, summing to 10 min.", "HSE06 single point (30 atoms, 18 k-points, spin-polarised): 66 s on 16 vCPUs (AMD EPYC).", "HSE06 DFPT permittivity and Born charges with their ground state (30 atoms, 18 k-points, further k-points of its own for the field's response, spin-polarised): 7.0 min on 32 vCPUs (AMD EPYC).", "PBEsol+U single point, 2 runs (30 atoms, spin-polarised): 21 s (32 k-points) and 3.0 min (147 k-points) on 4 vCPUs (Intel Xeon).", "PBEsol+U relaxation (30 atoms, 32 k-points, spin-polarised, 8 steps): 72 s on 4 vCPUs (Intel Xeon 6975P-C).", "PBEsol+U single point with band energies (30 atoms, 147 k-points, bands at 52 k-points, spin-polarised): 1.9 min on 16 vCPUs (AMD EPYC).", "PBEsol+U single point with band energies (30 atoms, 147 k-points, bands at 16 k-points, spin-polarised): 91 s on 4 vCPUs (Intel Xeon 6975P-C).", "PBEsol+U DFPT Γ-point phonons, permittivity and Born charges with their ground state (30 atoms, 50 k-points, further k-points of its own for the field's response, spin-polarised): 4.5 min on 16 vCPUs (AMD EPYC).", "Together these used 12 vCPU-hours."]}}